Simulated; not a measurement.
{"formula": "RbBiMnI6", "space_group": "P312", "property": "altermagnetism and spin splitting", "method": {"name": "r²SCAN+U+rVV10 (U = 1.7 eV on Mn)", "program": "dft", "known_error": "Its classing of a given order agreed with a second analysis for all 137 antiferromagnets in our tests, so it is as sure as the calculated order and structure."}, "notes": ["These values belong to the calculated collinear order, which may well not be the real one, and another order would have others.", "The values leave out spin–orbit coupling.", "The remaining notes are on the crystal's structure and ground state.", "In our tests on five chlorides and bromides, the gap in r²SCAN with a U was up to 1.5 eV too narrow.", "With spin–orbit coupling a gap in r²SCAN+U+rVV10 is usually too narrow, so it needn't be nearer the real one than the gap without.", "r²SCAN+U+rVV10 can choose the wrong magnetic order, or give one to a crystal that really has none."], "caution": "The crystal's structure or ground state is in some doubt; see the notes after the results.", "values": {"is_altermagnet": false, "largest_spin_moment_within_a_sphere_μB": 4.63}, "structure": {"cell": {"a": 7.744, "c": 7.7}, "sites": [["Rb", "1a", 0, 0, 0], ["Bi", "1d", "1/3", "2/3", 0.5], ["Mn", "1f", "2/3", "1/3", 0.5], ["I", "6l", 0.3797, 0.016, 0.2741]], "relaxed_in": "r²SCAN+U+rVV10 (U = 1.7 eV on Mn)", "starting_structure": "a calculated one from the Alexandria database"}, "ground_state": {"method": "r²SCAN+U+rVV10", "program": "dft", "energy_above_hull_meV_per_atom": 41, "magnetic_order": "antiferromagnetic"}, "notes_on_the_results": {"notes": ["In the calculated order, spins are opposed in all of the Mn–Mn pairs at 7.70 Å and in 2/3 at 7.74 Å. The real crystal's pattern can be another.", "It isn't an altermagnet, since a translation takes one spin's atoms to the other's, which makes the two spins' bands the same at every k-point. None of the orders that were searched is one.", "The remaining notes are on the crystal's structure and ground state.", "The spins lie 7.7 Å or more apart and hardly couple, so they would be paramagnetic at all but the lowest temperatures.", "The ground state's band edges weren't searched for again with spin–orbit coupling, so its gap with that may be too wide."]}}